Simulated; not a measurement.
{"formula": "La2Ir4SnGe3", "space_group": "P-4m2", "property": "optical response and colour of a metal", "method": {"name": "r²SCAN", "program": "dft", "known_error": "In our tests on 21 metals, its reflectance near 633 nm missed the measured one by 4 percentage points in the median, but by 19 to 28 in copper, TiN and AuAl₂, and in an earlier test by 38 in VN."}, "notes": ["The spectrum is that of independent particles, without local fields or spin–orbit coupling. The free electrons' damping isn't calculated, but taken as 0.1 eV. The transitions between bands are smeared by 0.1 eV, and their lifetimes, which would smooth peaks and dips, are left out.", "A reflectance is a flat surface's at normal incidence, and the colour is that of its mirror reflection in daylight. They and ε are means over polarisations. The film is free-standing and has that mean ε, and the sunlight is AM1.5G. The sphere is far smaller than the wavelength, and a value for a range is a mean over photon energy. The dip is the lowest clear local minimum from 390 to 750 nm, and its place is only rough.", "r²SCAN misplaces the f levels of La, so the transitions from or to them are unreliable.", "The lowest plasmon is taken as the first energy at which ε₁ rises through zero with an ε₂ under 2, or under 5 if that zero is sharp. The strongest peak of energy loss can lie far higher. Over 8 eV ε₁ often grazes zero, so the plasmon can be many eV wide, and another zero could have counted. Its energy hasn't been tested against measurement."], "values": {"unscreened_plasma_energy_of_free_electrons_eV": 3.78, "least_unscreened_plasma_energy_over_polarisations_eV": 2.3, "polarisation_of_plasmon_and_onset": "across c", "lowest_plasmon_eV": 15.85, "interband_onset_eV": null, "reflectance_percent": {"450 nm": 42, "550 nm": 49, "633 nm": 49, "650 nm": 50}, "permittivity_at_633_nm": {"ε1": 1.3, "ε2": 16}, "dip_in_reflectance": {"wavelength_nm": 440, "reflectance_percent": 42}, "interband_ε2": {"0.5 eV": 27, "0.75 eV": 35, "1 eV": 39, "1.25 eV": 28, "1.5 eV": 24, "2 eV": 15, "3 eV": 13, "5 eV": 9.8}, "colour_CIELAB": {"L*": 75, "a*": -3, "b*": 6, "C*": 6}, "sunlight_absorbed_by_an_opaque_piece_percent": 46, "daylight_through_a_10_nm_film_percent": 28, "width_of_hyperbolic_range_eV": 0.13, "absorption_of_a_small_sphere_in_water_um2_per_um3": {"400 to 700 nm": 16, "700 to 1350 nm": 5.5}, "mean_interband_ε2_from_800_to_2500_nm": 31}, "structure": {"cell": {"a": 4.305, "c": 10.477}, "sites": [["La", "2g", 0, 0.5, 0.2471], ["Ir", "1a", 0, 0, 0], ["Ir", "1b", 0.5, 0.5, 0], ["Ir", "2g", 0, 0.5, 0.641], ["Sn", "1c", 0.5, 0.5, 0.5], ["Ge", "1d", 0, 0, 0.5], ["Ge", "2g", 0, 0.5, 0.875]], "relaxed_in": "r²SCAN", "starting_structure": "a calculated one from the Alexandria database"}, "ground_state": {"method": "r²SCAN", "program": "dft", "energy_above_hull_meV_per_atom": 23, "magnetic_order": "none"}, "notes_on_the_results": {"notes": ["The free electrons' plasma energy is 3.78 eV (4.3 across c and 2.3 along c). The plasmon is given for light polarised across c, where the crystal conducts best. That polarisation's ε₁ first rises through zero at 0.98 eV, but with an ε₂ of 18 that is too damped to count as a plasmon. The lowest zero that is sharp, or has little loss, is the plasmon at 15.85 eV.", "Up to 8 eV, the mean ε₂ of the transitions between bands has a local peak of 41 at 0.9 eV. For light polarised across c, the ε₂ of the transitions between bands is already over 1 at 0.3 eV, the lowest energy that is looked at, so no onset is given. A clear window, in which it stays under 1 just above the plasmon, is looked for only where the plasmon lies under 5 eV.", "At 633 nm, by axis, ε is 3.4 + 17i across c and −3.0 + 13i along c. Depending on the polarisation, it reflects 48% across c and 52% along c, a contrast of 5 points by the unrounded values.", "The absorption of a small sphere of it in water has no strong, clear peak between 0.5 and 5 eV, but rises to 44 μm² per μm³ by 5 eV. The sphere's plasmon needs ε₁ near −3.5 and a small ε₂.", "From 0.48 eV to 0.61 eV the crystal is hyperbolic: ε₁ is negative for one polarisation and positive for another, and in both larger in size than ε₂. The loss matters least at 0.53 eV, where ε is −46 + 36i across c and 41 + 31i along c. Its lower end is set by the positive ε₁, and just beyond it ε is 34 + 35i along c. Its upper end is set by the negative ε₁, and just beyond it ε is −29 + 29i across c."]}, "run_times": {"this_property": ["r²SCAN single point with independent-particle optics (10 atoms, 294 k-points, 147-point k-mesh for the optics, 177 bands, k·p interpolation between the k-points): 2.2 min on 4 vCPUs (AMD EPYC)."]}}